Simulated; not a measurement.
{"formula": "CaBiS2F", "space_group": "P4/nmm", "property": "surface energy and band edges", "of": {"face": "(1 1 2)", "termination": "S (out of CaS), with Bi at 0.14 Å, half a plane of F at 0.72 Å, S at 1.08 Å, Ca (out of CaS) at 1.52 Å and CaS at 2.54 Å beneath it as cut"}, "method": {"name": "r²SCAN+rVV10 on a slab, with HSE06 for the band edges that are marked so", "program": "dft", "known_error": "In our tests on ten faces, ionisation energies were on average 0.4 eV off in HSE06 and 0.8 in r²SCAN, and up to 1.1 and 1.7 too low (MgO), and seven faces' affinities 0.3 and 0.4 eV off on average, and up to 0.9 and 1.2; the surface energy is untested."}, "notes": ["Layers, chains or molecules can stay where the learned potential left them, with forces under the limit, so the outer atoms' moves are unsure.", "The cut isn't flat, but goes round some atoms.", "The cut breaks 4.9 Bi–S (2.80 Å), 4.9 Ca–F (2.36 Å) and 4.9 Ca–S (3.02 Å) bonds per nm², besides 4.9 Bi–S (3.39 Å) contacts, for the two new faces together.", "The slab is bare and stoichiometric. A learned potential (PET-OMat) chose its cut and starting positions, from which r²SCAN+rVV10 relaxed it, with its middle held. A reconstruction may have been missed.", "The remaining notes are on the crystal's structure and ground state.", "The ground state's two gaps alone don't show whether spin–orbit coupling has inverted the bands.", "Without spin–orbit coupling, the gap in r²SCAN+rVV10 of a compound of Pb, Bi or Po can be far wider than the real one, as it is in PbTe and Bi₂Te₃.", "With spin–orbit coupling a gap in r²SCAN+rVV10 is usually too narrow, unless the bands are inverted, so it needn't be nearer the real one than the gap without."], "caution": "Some of these results are doubtful; see the notes after them.", "values": {"surface_energy_J_per_m2": 0.62, "ionisation_energy_eV": 5.0, "electron_affinity_eV": 4.09, "ionisation_energy_hse06_eV": 5.13, "electron_affinity_hse06_eV": 4.02, "gap_at_face_eV": 0.91, "tensile_surface_stress_averaged_over_directions_N_per_m": 0.4, "outer_atoms_move_out_from_slab_middle_A": {"S": -0.11}}, "structure": {"origin_choice": 2, "cell": {"a": 3.93, "c": 13.745}, "sites": [["Ca", "2c", 0.25, 0.25, 0.0945], ["Bi", "2c", 0.25, 0.25, 0.6371], ["S", "2c", 0.25, 0.25, 0.3905], ["S", "2c", 0.25, 0.25, 0.8187], ["F", "2a", 0.75, 0.25, 0]], "relaxed_in": "r²SCAN+rVV10", "starting_structure": "a calculated one from the Alexandria database", "slab": {"atoms": 70, "thickness_A": 18.0, "surface_cell": {"a": 5.56, "b": 14.83, "gamma": 90.0}}}, "ground_state": {"method": "r²SCAN+rVV10", "program": "dft", "energy_above_hull_meV_per_atom": 26, "magnetic_order": "none"}, "notes_on_the_results": {"notes": ["The final run leaves forces of up to 0.30 eV/Å, so the slab isn't fully relaxed.", "The values leave out spin–orbit coupling, which takes the crystal's gap from 0.91 to 0.37 eV, and can move both band edges. If it inverts the bands, the real face may have states that cross the gap.", "Another cut of this face gives 0.57 J/m²."]}, "run_times": {"this_property": ["The learned potential PET-OMat, first guess at the structure, which DFT may not use (10 atoms): 9 s on 4 vCPUs (AMD EPYC).", "The learned potential PET-OMat, screening and relaxations of candidate slabs, 3 runs (at most 128 atoms): from 45 s (1 face) to 3.9 min (13 faces) on 16 vCPUs, summing to 5.5 min.", "r²SCAN+rVV10 relaxation in a fixed cell (10 atoms, 25 k-points, cell with vacuum, 5 steps): 22 s on 4 vCPUs (Intel Xeon).", "r²SCAN+rVV10 relaxation in a fixed cell, 7 runs (cell with vacuum): from 4 s (20 atoms, 25 k-points, 2 steps) to 2.6 min (70 atoms, 6 k-points, 6 steps) on 16 vCPUs, summing to 6.7 min.", "r²SCAN+rVV10 single point, 7 runs: from 10 s (10 atoms, 72 k-points) to 28 s (20 atoms, 36 k-points, cell with vacuum) on 4 vCPUs (Intel Xeon), summing to 2.1 min.", "r²SCAN+rVV10 single point, 9 runs (cell with vacuum): from 7 s (30 atoms, 10 k-points) to 60 s (70 atoms, 8 k-points) on 16 vCPUs, summing to 5.2 min.", "r²SCAN+rVV10 single point with band energies, 4 runs (cell with vacuum): from 14 s (20 atoms, 36 k-points, bands at 23 k-points) to 3.5 min (70 atoms, 8 k-points, bands at 18 k-points) on 16 vCPUs (Intel Xeon), summing to 7.1 min.", "r²SCAN+rVV10 single point with band energies, 2 runs (10 atoms, bands at 1 k-point): 8 s (36 k-points) and 17 s (98 k-points) on 4 vCPUs (Intel Xeon).", "HSE06 single point with band energies (10 atoms, 98 k-points, bands at 1 k-point): 21 s on 16 vCPUs (AMD EPYC).", "HSE06 single point, 4 runs (cell with vacuum): from 16 s (10 atoms, 16 k-points) to 2.8 min (50 atoms, 3 k-points) on 16 vCPUs (Intel Xeon), summing to 6.6 min.", "Together these used 8.6 vCPU-hours.", "These runs were for 4 cuts of its faces together."]}}